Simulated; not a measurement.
{"formula": "NaPb", "space_group": "I4_1/acd", "property": "band gap under pressure", "method": {"name": "r²SCAN, from cells of slightly less and more volume with the shape and atoms relaxed, at 0 K", "program": "our DFT code", "known_error": "In our tests of r²SCAN on nine mostly stiff crystals without moments, the gap's dE/d ln V was on average 1.0 eV from the measured one and its dE/dP 7 meV per GPa, though a soft crystal's error per GPa can be many times that."}, "notes": ["The slopes leave out spin–orbit coupling, which can change them.", "The remaining notes are on the crystal's structure and ground state.", "Without spin–orbit coupling, the gap in r²SCAN of a compound of Pb, Bi or Po can be far wider than the real one, as it is in PbTe and Bi₂Te₃."], "caution": "Some of these results are doubtful; see the notes after them.", "structure": {"origin_choice": 2, "cell": {"a": 10.589, "c": 17.844}, "sites": [["Na", "16e", 0.117, 0, 0.25], ["Na", "16f", 0.1283, 0.3783, 0.125], ["Pb", "32g", 0.0697, 0.1193, 0.4381]], "relaxed_in": "r²SCAN", "starting_structure": "a measured one from the Crystallography Open Database"}, "values": {"gap_slope_with_pressure_meV_per_GPa": -41.4, "gap_slope_with_log_volume_eV": 0.73, "least_direct_gap_slope_with_log_volume_eV": 1.02, "hydrostatic_bulk_modulus_GPa": 17.7}, "ground_state": {"method": "r²SCAN", "program": "our DFT code", "energy_above_hull_meV_per_atom": 0, "band_gap_eV": 0.29, "band_gap_with_spin_orbit_eV": 0.35, "magnetic_order": "none"}, "notes_on_the_results": {"notes": ["With 1% less and more volume (steps of 0.01 in ln V), and the shape and atoms relaxed, the pressure changes by +0.18 and −0.17 GPa, which is a bulk modulus of 17.7 GPa. Each 1% of volume changes a by 0.36% and c by 0.29%.", "The r²SCAN gap changes by −7 meV when squeezed and by +7 meV when stretched, so dE/d ln V is 0.73 eV and dE/dP is −41.4 meV per GPa.", "The least direct gap changes by −10 meV when squeezed and by +10 meV when stretched, so its dE/d ln V is 1.02 eV and its dE/dP is −57.6 meV per GPa.", "A slope of under 1 eV in the volume is within the method's error, so even its sign is unsure.", "The remaining notes are on the crystal's structure and ground state.", "Only estimates put some other structures of this formula higher, so one may still be lower. They rest partly on stored DFT results in ABINIT's r²SCAN and our DFT code's r²SCAN, shifted by a fit to the scale of our DFT code's r²SCAN, and partly on a structure that a learned potential relaxed, and DFT didn't.", "The ground state's band edges weren't searched for again with spin–orbit coupling, so its gap with that may be too wide."]}, "run_times": {"this_property": ["Our DFT code, r²SCAN relaxation in a fixed cell, 5 runs (32 atoms, 75 k-points): from 22 s to 58 s (both of those: 4 steps) on 16 vCPUs, summing to 3.2 min.", "Our DFT code, r²SCAN single point with band energies, 3 runs (32 atoms, 3×3×3 k-mesh, bands at 39 k-points): 49 to 82 s each on 16 vCPUs (Intel Xeon), summing to 3.0 min.", "Together these used 1.7 vCPU-hours."]}}